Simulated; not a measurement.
{"formula": "CuAlP2Se6", "space_group": "R3", "property": "large polarons", "method": {"name": "r²SCAN+rVV10, by Fröhlich's model and Feynman's solution of it, from the band masses, the Born charges and the vibrations at Γ, with the response to a field in r²SCAN", "program": "dft", "known_error": "In our tests on six simple semiconductors and halides, the electrons' coupling lay within 20% of the value that follows from measurements in five (listed by Devreese, arXiv:cond-mat/0004497) and was half of it in CuCl (whose measured phonon we took from memory), and holes, edges of d or f bands and compounds of Pb, Bi or Po weren't tested."}, "notes": ["Spin–orbit coupling is left out. Where an edge is made of the levels of Se, other than s levels, it can change that carrier's mass severalfold, and the other values change with the mass.", "Masses are in electron masses, at the polar phonons' energy from each band edge, and α is the Fröhlich coupling. The model leaves out short-range forces, which can trap a carrier whatever its α.", "Here k is in the reciprocal vectors of the cell that is given.", "The remaining notes are on the crystal's structure and ground state.", "r²SCAN+rVV10 puts Cu's and Ag's filled d levels too high, so such a compound's gap is typically 0.6 to 1.1 eV too narrow, and can close."], "caution": "Some of these results are doubtful; see the notes after them.", "structure": {"cell": {"a": 6.299, "c": 20.07}, "sites": [["Cu", "3a", 0, 0, 0], ["Al", "3a", 0, 0, 0.4033], ["P", "3a", 0, 0, 0.6747], ["P", "3a", 0, 0, 0.7848], ["Se", "9b", 0.0105, 0.3477, 0.1454], ["Se", "9b", 0.0252, 0.6497, 0.9774]], "relaxed_in": "r²SCAN+rVV10", "starting_structure": "a calculated one from the Materials Project"}, "values": {"electron_frohlich_coupling": 0.32, "electron_polaron_binding_meV": 9.3, "electron_polaron_mass_m_e": 0.22, "hole_frohlich_coupling": null, "hole_polaron_binding_meV": null, "hole_polaron_mass_m_e": null, "mean_longitudinal_polar_phonon_meV": 29}, "ground_state": {"method": "r²SCAN+rVV10", "program": "dft", "energy_above_hull_meV_per_atom": 0, "magnetic_order": "none"}, "notes_on_the_results": {"notes": ["ε∞ is 7.94 and ε₀ is 10.4, and 1/ε∞ − 1/ε₀, as a mean over directions, is 0.0286. The longitudinal polar modes that screen most lie between 12 and 53 meV. One mean stands for them only roughly.", "Electrons, at Γ: the conductivity mass is 0.21, and α uses ⟨√m⟩² = 0.25. Summed over the polar modes, α is 0.32, and with a mean phonon of 29 meV the length √(ħ/2mω) is 22.8 Å. The polaron is bound by 9.3 meV, and its mass is 0.22. With the band's anisotropy, the coupling is taken to add to the polaron's mass as α = 0.41 would in a round band. By direction and band, the masses run from about 0.14 to 1.6 or more, so one mass stands for them only roughly.", "Holes, at a point near k = (0.31, 0.34, 0.7): the conductivity mass is 1.0, and α uses ⟨√m⟩² = 1.4. Summed over the polar modes, α is 0.75, and with a mean phonon of 29 meV the length √(ħ/2mω) is 9.7 Å. The polaron is bound by 21.8 meV, and its mass is 1.2. With the band's anisotropy, the coupling is taken to add to the polaron's mass as α = 1.00 would in a round band. By direction and band, the masses run from about 0.59 to 14 or more, so one mass stands for them only roughly. None of these numbers for the holes counts as a value, since in r²SCAN+rVV10 another valley at a point near k = (0, 0, 0.6), or a flat stretch of the band, lies within 0.05 eV of their edge, and the model leaves that out.", "The remaining notes are on the crystal's structure and ground state.", "The crystal's relaxation moved far from the starting structure."]}, "run_times": {"this_property": ["r²SCAN+rVV10 finite-difference Γ-point phonons with their ground state (10 atoms, 81 k-points): 89 s on 16 vCPUs (AMD EPYC).", "r²SCAN DFPT permittivity and Born charges with their ground state (10 atoms, 81 k-points, further k-points of its own for the field's response): 3.8 min on 4 vCPUs (Intel Xeon Platinum 8488C).", "r²SCAN+rVV10 single point with band energies, 2 runs (10 atoms, 50 k-points): 10 s (bands at 77 k-points) and 23 s (bands at 393 k-points) on 16 vCPUs (AMD EPYC).", "r²SCAN+rVV10 single point with band energies, 3 runs (10 atoms, 50 k-points): from 10 s to 11 s (both of those: bands at 7 k-points) on 4 vCPUs, summing to 32 s.", "Together these used 50 vCPU-minutes."]}}